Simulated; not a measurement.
{"formula": "C5H4N2O5Pb", "space_group": "P2_1/c", "property": "band gap under pressure", "method": {"name": "r²SCAN+rVV10, from cells of slightly less and more volume with the shape and atoms relaxed, at 0 K", "program": "dft", "known_error": "In our tests of r²SCAN on nine mostly stiff crystals without moments, the gap's dE/d ln V was on average 1.0 eV from the measured one and its dE/dP 7 meV per GPa, though a soft crystal's error per GPa can be many times that."}, "notes": ["The slopes leave out spin–orbit coupling, which can change them.", "The remaining notes are on the crystal's structure and ground state.", "The gap in r²SCAN+rVV10 is typically 20 to 30% too narrow, by our tests."], "structure": {"cell": {"a": 6.974, "b": 15.581, "c": 6.724, "beta": 100.23}, "sites": [["Pb", "4e", 0.231, 0.0763, 0.4822], ["C", "4e", 0.2472, 0.2179, 0.1118], ["C", "4e", 0.3291, 0.6158, 0.1889], ["C", "4e", 0.3416, 0.6529, 0.6977], ["C", "4e", 0.3909, 0.7074, 0.2078], ["C", "4e", 0.4383, 0.2503, 0.2135], ["O", "4e", 0.0483, 0.057, 0.7926], ["O", "4e", 0.1316, 0.2278, 0.5138], ["O", "4e", 0.1567, 0.6019, 0.2107], ["O", "4e", 0.2097, 0.1394, 0.1232], ["O", "4e", 0.4466, 0.5588, 0.1512], ["N", "4e", 0.2545, 0.7294, 0.6557], ["N", "4e", 0.473, 0.163, 0.7205], ["H", "4e", 0.1028, 0.0885, 0.9178], ["H", "4e", 0.0998, -0.0016, 0.8082], ["H", "4e", 0.1094, 0.7405, 0.5934], ["H", "4e", 0.265, 0.5928, 0.6692]], "relaxed_in": "r²SCAN+rVV10", "starting_structure": "a measured one from the Crystallography Open Database"}, "values": {"gap_slope_with_pressure_meV_per_GPa": -69.5, "gap_slope_with_log_volume_eV": 1.43, "least_direct_gap_slope_with_log_volume_eV": 1.54, "hydrostatic_bulk_modulus_GPa": 20.5}, "ground_state": {"method": "r²SCAN+rVV10", "program": "dft", "energy_above_hull_meV_per_atom": 121, "band_gap_eV": 3.57, "band_gap_with_spin_orbit_eV": 3.54, "magnetic_order": "none"}, "notes_on_the_results": {"notes": ["With 2% less and more volume (steps of 0.02 in ln V), and the shape and atoms relaxed, the pressure changes by +0.44 and −0.38 GPa, which is a bulk modulus of 20.5 GPa. Each 1% of volume changes a by 0.23%, b by 0.33% and c by 0.56%, and the angles too.", "The r²SCAN+rVV10 gap changes by −31 meV when squeezed and by +26 meV when stretched, so dE/d ln V is 1.43 eV and dE/dP is −69.5 meV per GPa.", "The least direct gap changes by −32 meV when squeezed and by +30 meV when stretched, so its dE/d ln V is 1.54 eV and its dE/dP is −75.0 meV per GPa."]}, "run_times": {"this_property": ["r²SCAN+rVV10 relaxation in a fixed cell, 9 runs (68 atoms, 60 k-points): from 39 s (1 step) to 3.6 min (11 steps) on 16 vCPUs (Intel Xeon), summing to 19 min.", "r²SCAN+rVV10 single point with band energies, 3 runs (68 atoms, 16 k-points): from 23 s (bands at 17 k-points) to 38 s (bands at 47 k-points) on 16 vCPUs (Intel Xeon), summing to 85 s.", "Together these used 5.5 vCPU-hours."]}}